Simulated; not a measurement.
{"material": "amorphous SiO₂/largely crystalline HfO₂ with an oxide layer of 50% In and 50% Sr", "family": "dipole layers between amorphous silica and largely crystalline hafnia", "design": {"dopant": "Sr", "codopant": "In", "share": 50}, "added_cations_1e14_per_cm2": {"In": 3.63, "Sr": 3.63}, "method": "Learned potentials made this structure. NEP89 quenched the two films, and PET-MAD relaxed them, and then, with every mass set to 25 u, melted the middle of the stack at 5000 K, held it at 3200 K for 4.5 ps, cooled it to 1400 K in 9 ps and then to 100 K, and relaxed it. r²SCAN at 500 eV (PAW, Γ point, dipole correction) then relaxed it for up to 12 steps, towards 0.12 eV/Å. Atoms tagged 0 stayed where the potentials put them, and those tagged 2 moved as one body. The undoped stacks' and crystalline oxides' values were calculated beforehand in the DFT code, with the same PAW files. A threshold shift is the vacuum step of a blank, which is the same stack with a layer of HfO₂, less this stack's.", "check_against_measurements": "This method missed its check: for six elements, differences between mean shifts were 0.32 V off, where 0.25 was allowed and predicting no change gives 0.44. That supports a large change's direction, and not its size. The other quantities are unchecked. No measured shift was compared for In. Measured with Sr alone, in other stacks: the most negative of five caps of unknown dose (Kirsch et al., Applied Physics Letters, 2008), whose shifts were 0.25 to 0.6 V in size (Sivasubramani et al., VLSI Symposium 2007).", "limits": "There is no silicon channel, gate metal or fixed charge, and the layer was put at the interface by hand. The potentials have no explicit long-range electrostatics. PET-MAD's energies favour large dipoles more than r²SCAN's do, so it probably exaggerates differences between layers. The slab's free faces can set its gap. The melt's height is fixed by an assumed volume for each oxide, which the added thickness mostly repeats.", "note": "This is one small glass. Its step scatters from glass to glass by 0.6 to 1.2 V, depending on the layer, so only the mean of many is a prediction. A state's shares are as the DFT code divides it among the atoms, and another division would give other shares.", "zero_of_the_shifts": "The blank only adds HfO₂ to HfO₂, which should shift nothing, yet its vacuum step lies 0.26 ± 0.05 V from that of the stack with no layer, for an unknown cause. So the zero of these shifts is unsure by about that much, and those from the blank were mostly more negative than the measured ones.", "threshold_shift_of_all_cells_V": {"mean": -0.814, "standard_error": 0.07, "cells": 127, "mean_from_the_stack_with_no_layer": -0.549}, "r2SCAN": {"vacuum_step_hafnia_less_silica_eV": -0.085, "slab_gap_eV": 3.045, "highest_filled_state_shares": {"Si": 0.0, "O": 0.95, "Hf": 0.04, "Sr": 0.0, "In": 0.01}, "lowest_empty_state_shares": {"Si": 0.09, "O": 0.58, "Hf": 0.02, "Sr": 0.03, "In": 0.28}, "threshold_shift_V": -1.443, "largest_force_left_eV_per_angstrom": 0.22, "dopants": {"In": {"effective_coordination_number": 4.37, "oxygen_bond_angstrom": 2.096, "share_of_its_oxygens_on_Si": 0.71, "share_of_its_oxygens_on_Hf": 0.29}, "Sr": {"effective_coordination_number": 5.42, "oxygen_bond_angstrom": 2.526, "share_of_its_oxygens_on_Si": 0.43, "share_of_its_oxygens_on_Hf": 0.52}}, "Si_O_Si_bridges": 41, "oxygens_on_one_Si": 14, "O_O_bonds": 0}, "structure_from_the_learned_potentials": {"cell_angstrom": [10.5, 10.5, 29.0], "elements": "Si O O O O O O O O O Si O Si O O Si Si Si O O O O Si O O O O O Si O O Si O O O Si Si O O O O O O O O Si O Si O O Si Si Si O Si Si Si Si O O Si O O Si O O O Si O O Si O O O Hf Hf Hf O O Hf Hf O O O O Hf O O O Hf O O Hf O O O Hf O O Hf Hf Hf O Hf O O O O Hf O Hf O O O Hf Hf O O O O Hf O Hf O Hf O O O O Hf O O O O O O O Hf O O O O Hf Hf Sr In O O In Sr O In Sr O O Sr In O O O O O", "tags": "101111111000101100001001001001001111110001001000101111111000110011000111211211111111222211121212121221211221222221112122212122121222112111211222111111111111111111", "positions_angstrom": [[8.874, 6.238, 11.182], [1.604, 3.578, 8.6], [8.804, 1.498, 9.945], [1.23, 2.254, 10.779], [9.069, 7.778, 11.673], [6.952, 1.319, 12.035], [3.827, 0.53, 12.849], [5.421, 5.237, 10.545], [4.889, 10.016, 10.775], [5.848, 6.997, 8.963], [1.526, 3.075, 7.067], [8.261, 9.441, 5.336], [6.406, 4.61, 11.587], [1.726, 1.472, 7.002], [0.907, 6.857, 14.048], [9.092, 9.189, 10.947], [8.939, 3.014, 5.982], [4.393, 4.19, 7.009], [9.164, 0.213, 7.459], [5.529, 4.785, 5.951], [3.467, 1.598, 9.528], [5.599, 0.946, 6.164], [9.341, 0.075, 5.841], [8.814, 10.153, 12.256], [7.541, 5.536, 7.52], [2.897, 3.779, 6.403], [3.758, 8.396, 12.823], [0.413, 10.182, 5.579], [8.28, 0.438, 8.779], [0.81, 7.541, 9.631], [4.138, 5.215, 8.242], [7.196, 8.347, 5.968], [7.231, 3.476, 10.782], [7.675, 0.323, 14.561], [0.078, 9.786, 10.45], [7.341, 0.11, 13.041], [1.262, 9.034, 9.394], [10.281, 5.462, 11.44], [1.435, 9.415, 7.819], [3.192, 10.084, 5.931], [8.231, 4.339, 5.279], [5.262, 4.079, 12.67], [5.116, 2.912, 7.705], [6.744, 0.899, 8.494], [8.168, 9.533, 9.675], [7.1, 5.345, 5.96], [7.702, 2.66, 7.006], [7.386, 6.855, 8.464], [2.538, 9.725, 10.069], [7.171, 6.848, 5.28], [8.081, 2.217, 11.272], [4.627, 6.114, 9.475], [2.382, 2.775, 9.861], [7.634, 5.592, 12.08], [3.887, 0.011, 9.608], [0.405, 7.645, 15.422], [4.598, 9.661, 12.354], [1.708, 10.411, 6.563], [7.702, 8.119, 7.497], [9.097, 1.572, 5.19], [2.775, 1.37, 13.725], [6.139, 9.511, 12.956], [4.488, 10.1, 8.16], [6.295, 1.896, 7.303], [8.398, 6.475, 9.658], [1.188, 0.984, 13.573], [5.653, 8.899, 5.986], [4.717, 10.113, 6.551], [10.487, 3.394, 6.493], [3.16, 3.9, 10.792], [3.638, 4.095, 12.372], [3.425, 6.903, 10.124], [4.774, 6.028, 23.81], [1.442, 0.293, 17.8], [5.257, 6.015, 17.317], [6.213, 9.531, 22.283], [10.37, 2.683, 18.508], [6.955, 6.18, 15.883], [9.258, 4.41, 18.133], [5.314, 9.578, 18.468], [2.54, 7.804, 19.76], [3.914, 0.606, 17.994], [6.507, 2.541, 20.094], [9.156, 7.876, 18.172], [2.333, 6.03, 23.758], [0.963, 2.53, 22.278], [10.025, 9.53, 23.809], [5.098, 0.781, 21.992], [4.032, 4.44, 17.725], [7.844, 0.853, 19.683], [6.515, 6.024, 20.189], [10.347, 7.78, 21.995], [2.906, 10.096, 16.493], [5.1, 7.779, 21.996], [4.225, 6.374, 15.711], [10.349, 4.281, 21.994], [10.375, 9.509, 18.587], [2.333, 2.531, 23.751], [1.22, 7.892, 18.255], [8.879, 4.279, 23.387], [6.216, 2.53, 22.288], [7.703, 4.385, 19.668], [10.025, 6.03, 23.809], [7.744, 7.728, 19.697], [1.172, 9.607, 20.169], [5.099, 4.279, 21.995], [2.374, 0.778, 21.796], [8.956, 2.629, 19.864], [0.964, 6.031, 22.283], [2.333, 9.534, 23.756], [3.627, 4.278, 23.384], [7.584, 2.533, 23.765], [7.627, 4.276, 21.802], [2.918, 2.964, 13.32], [2.906, 4.499, 19.355], [10.487, 6.14, 18.472], [7.626, 0.786, 21.803], [3.544, 2.619, 19.677], [7.626, 7.78, 21.802], [4.774, 9.529, 23.807], [3.627, 0.778, 23.381], [8.944, 9.619, 19.97], [6.213, 6.029, 22.285], [6.707, 4.496, 17.865], [3.628, 7.778, 23.385], [7.583, 9.534, 23.756], [3.73, 9.44, 19.771], [2.377, 4.282, 21.797], [1.244, 4.283, 18.282], [8.878, 7.78, 23.385], [10.027, 2.529, 23.806], [10.347, 0.78, 21.991], [9.451, 0.866, 18.006], [6.713, 0.456, 18.046], [4.774, 2.528, 23.81], [9.579, 3.333, 15.547], [4.609, 9.103, 16.582], [2.612, 0.831, 19.633], [7.584, 6.031, 23.758], [1.351, 6.067, 20.122], [9.031, 6.078, 19.923], [2.376, 7.78, 21.801], [0.964, 9.53, 22.282], [8.879, 0.78, 23.386], [5.308, 2.5, 17.849], [3.054, 7.115, 14.271], [3.839, 6.495, 19.066], [9.293, 2.501, 12.304], [0.159, 0.991, 11.801], [0.315, 4.325, 13.655], [1.025, 2.149, 20.018], [1.709, 6.226, 10.933], [9.779, 0.876, 15.395], [6.466, 9.511, 20.194], [1.865, 8.506, 15.675], [7.293, 8.534, 15.786], [8.37, 4.822, 16.242], [3.087, 1.138, 15.284], [10.443, 6.339, 16.36], [9.777, 8.8, 15.475], [6.329, 7.789, 18.132], [2.805, 5.463, 12.729]]}, "structure_after_r2SCAN": {"cell_angstrom": [10.5, 10.5, 29.0], "elements": "Si O O O O O O O O O Si O Si O O Si Si Si O O O O Si O O O O O Si O O Si O O O Si Si O O O O O O O O Si O Si O O Si Si Si O Si Si Si Si O O Si O O Si O O O Si O O Si O O O Hf Hf Hf O O Hf Hf O O O O Hf O O O Hf O O Hf O O O Hf O O Hf Hf Hf O Hf O O O O Hf O Hf O O O Hf Hf O O O O Hf O Hf O Hf O O O O Hf O O O O O O O Hf O O O O Hf Hf Sr In O O In Sr O In Sr O O Sr In O O O O O", "tags": "101111111000101100001001001001001111110001001000101111111000110011000111211211111111222211121212121221211221222221112122212122121222112111211222111111111111111111", "positions_angstrom": [[8.958, 6.305, 11.166], [1.604, 3.578, 8.6], [8.841, 1.569, 9.85], [1.306, 2.614, 10.938], [9.118, 7.858, 11.668], [7.024, 1.427, 11.934], [3.965, 0.5, 12.681], [5.415, 5.443, 10.698], [5.021, 10.07, 10.632], [5.848, 6.997, 8.963], [1.526, 3.075, 7.067], [8.261, 9.441, 5.336], [6.51, 4.698, 11.55], [1.726, 1.472, 7.002], [1.254, 7.06, 13.456], [9.175, 9.256, 10.926], [8.939, 3.014, 5.982], [4.393, 4.19, 7.009], [9.164, 0.213, 7.459], [5.529, 4.785, 5.951], [3.332, 1.555, 9.488], [5.599, 0.946, 6.164], [9.341, 0.075, 5.841], [8.931, 10.276, 12.193], [7.541, 5.536, 7.52], [2.897, 3.779, 6.403], [4.007, 8.35, 12.586], [0.413, 10.182, 5.579], [8.28, 0.438, 8.779], [0.779, 7.62, 9.747], [4.138, 5.215, 8.242], [7.196, 8.347, 5.968], [7.289, 3.606, 10.63], [7.795, 0.421, 14.46], [0.123, 9.917, 10.372], [7.452, 0.233, 12.944], [1.286, 9.066, 9.398], [10.349, 5.547, 11.432], [1.435, 9.415, 7.819], [3.192, 10.084, 5.931], [8.231, 4.339, 5.279], [5.484, 4.017, 12.645], [5.116, 2.912, 7.705], [6.744, 0.899, 8.494], [8.196, 9.563, 9.688], [7.1, 5.345, 5.96], [7.702, 2.66, 7.006], [7.386, 6.855, 8.464], [2.593, 9.681, 10.093], [7.171, 6.848, 5.28], [8.126, 2.342, 11.153], [4.595, 6.141, 9.494], [2.442, 2.876, 9.871], [7.728, 5.656, 12.068], [3.889, 0.025, 9.586], [0.772, 7.676, 14.933], [4.789, 9.674, 12.195], [1.708, 10.411, 6.563], [7.702, 8.119, 7.497], [9.097, 1.572, 5.19], [2.935, 1.368, 13.55], [6.319, 9.571, 12.804], [4.488, 10.1, 8.16], [6.295, 1.896, 7.303], [8.42, 6.53, 9.652], [1.35, 1.005, 13.371], [5.653, 8.899, 5.986], [4.717, 10.113, 6.551], [10.487, 3.394, 6.493], [3.486, 3.813, 10.693], [3.875, 4.073, 12.268], [3.334, 6.891, 10.059], [5.229, 5.97, 23.43], [1.851, 0.252, 17.492], [5.699, 5.919, 17.08], [6.668, 9.474, 21.903], [10.824, 2.637, 18.119], [7.347, 6.068, 15.557], [9.709, 4.376, 17.735], [5.757, 9.527, 18.098], [2.977, 7.737, 19.391], [4.344, 0.541, 17.654], [6.975, 2.477, 19.714], [9.597, 7.831, 17.75], [2.787, 5.972, 23.378], [1.417, 2.473, 21.898], [10.48, 9.472, 23.43], [5.553, 0.723, 21.612], [4.468, 4.363, 17.424], [8.297, 0.807, 19.309], [6.971, 5.961, 19.78], [10.802, 7.723, 21.615], [3.288, 10.021, 16.206], [5.554, 7.722, 21.616], [4.64, 6.33, 15.516], [10.803, 4.223, 21.614], [10.814, 9.451, 18.247], [2.787, 2.473, 23.371], [1.68, 7.848, 17.856], [9.333, 4.221, 23.007], [6.67, 2.472, 21.908], [8.178, 4.326, 19.312], [10.48, 5.972, 23.429], [8.2, 7.676, 19.318], [1.618, 9.533, 19.805], [5.553, 4.221, 21.615], [2.829, 0.72, 21.416], [9.424, 2.593, 19.48], [1.418, 5.973, 21.904], [2.787, 9.476, 23.376], [4.081, 4.22, 23.004], [8.038, 2.475, 23.386], [8.081, 4.218, 21.423], [3.121, 2.953, 13.201], [3.3, 4.421, 19.019], [10.94, 6.094, 18.028], [8.081, 0.728, 21.423], [3.988, 2.551, 19.333], [8.08, 7.722, 21.422], [5.228, 9.472, 23.427], [4.081, 0.721, 23.001], [9.387, 9.545, 19.61], [6.667, 5.971, 21.905], [7.151, 4.377, 17.514], [4.082, 7.721, 23.005], [8.038, 9.476, 23.376], [4.168, 9.362, 19.388], [2.831, 4.224, 21.417], [1.69, 4.234, 17.85], [9.332, 7.722, 23.006], [10.481, 2.471, 23.427], [10.802, 0.722, 21.612], [9.875, 0.803, 17.674], [7.156, 0.398, 17.685], [5.228, 2.47, 23.43], [9.94, 3.194, 15.279], [5.018, 9.075, 16.196], [3.05, 0.78, 19.291], [8.038, 5.973, 23.378], [1.77, 6.002, 19.716], [9.501, 6.041, 19.505], [2.83, 7.722, 21.421], [1.418, 9.472, 21.902], [9.333, 0.722, 23.006], [5.726, 2.424, 17.512], [3.504, 7.092, 14.103], [4.286, 6.411, 18.764], [9.336, 2.621, 12.181], [0.223, 1.144, 11.656], [0.604, 4.204, 13.406], [1.483, 2.136, 19.636], [1.741, 6.642, 11.327], [10.014, 0.782, 15.148], [6.908, 9.453, 19.809], [2.234, 8.476, 15.276], [7.667, 8.406, 15.449], [8.66, 4.624, 15.91], [3.287, 1.123, 15.088], [10.958, 6.324, 15.833], [10.114, 8.787, 15.018], [6.759, 7.735, 17.768], [3.088, 5.437, 12.676]]}, "run_times": ["melt and quench of 2 cells with the learned potential PET-MAD, 64 runs (162 atoms): 3,182 to 5,678 s each on 4 vCPUs (AMD EPYC, Intel Xeon).", "r²SCAN relaxation, 128 runs (162 atoms): 132 to 921 s each on 16 vCPUs (AMD EPYC, Intel Xeon).", "HSE06 single point, 4 runs (162 atoms): 503 to 770 s each on 16 vCPUs (AMD EPYC)."]}